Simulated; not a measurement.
{"material": "amorphous Ta₀.₅Ti₀.₅O₁.₆₄N₀.₄₁ on GaN", "family": "amorphous insulators on GaN and silicon carbide", "design": {"channel": "GaN", "host": "Ti", "guest": "Ta", "share": 0.5, "nitrogen": 0.2}, "what": "one periodic stack of amorphous Ta₀.₅Ti₀.₅O₁.₆₄N₀.₄₁ and GaN(0001), with two interfaces", "formula": "Ga120Ta18Ti18H18N136O66", "method": "Quenched from the melt with the learned potential PET-MAD, and partly relaxed in r²SCAN with the channel's inner planes held. The barriers use this stack's line-up, HSE06 edges for the channel, and dielectric-dependent PBE0 edges for the vibrating glass. The channel is two mirrored halves, whose backs are capped with hydrogen and face each other across a gap.", "check_against_measurements": {"summary": "Barriers for holes were compared with 18 photoemission values from three groups, mostly of simple oxides on GaN. A change of insulator within one group's values was 0.63 eV off, against 1.03 eV for predicting no change, but among the metal oxides alone it was hardly better than predicting no change. Barriers for electrons failed the same check (1.6 eV off, no better than no change), and oxynitrides, the interface's own dipole and the other properties are unchecked.", "properties": {"barrier for holes": {"bar": "missed, with an error in a change of 0.63 eV, where 0.5 was allowed and predicting no change gives 1.03", "least_change_taken_as_resolved": "0.65 eV"}}, "failed": {"barrier for electrons": "an error in a change of 1.63 eV, against a bar of 0.50 and 1.60 for predicting no change"}}, "known_limit": "Against 12 measured cases on GaN and SiC, ten of this method's conduction edges were within about 0.8 eV, as often high as low. MgO's was about 3 eV too low, and that of an oxide of Al and Ti 1.5 eV too high. So a change in the barrier for electrons between insulators was no better than predicting none.", "caveats": ["By our own rule, a cell is partly crystallised if its cations' strongest Bragg peak is over half a perfect crystal's. Glassy ones have 0.15 to 0.4 of it, and some lie between.", "The hybrid's gaps of these glasses can miss those of real films by about 2 eV either way. Silica's is 9.9 eV against a measured 8.9 (Afanas'ev and Stesmans, 2000), and MgO's barriers on GaN are 2.3 eV for holes and 0.1 for electrons, against a measured 1.2 and 2.8 (Supardan and colleagues, 2019)."], "against_photoemission": "This very pair wasn't compared. In the check's Ta₂O₅ on GaN, the insulator's conduction edge over the channel's valence edge is 0.78 eV above one group's measured value, and the barrier for holes is 0.44 eV above one group's measured value. In the check's TiO₂ on GaN, the insulator's conduction edge over the channel's valence edge is 0.53 eV above one group's measured value, and the barrier for holes is 0.34 eV above one group's measured value. Nitrogen moves the valence edge, and this design may miss by another amount.", "quench_ps": 13.8, "partly_crystallised": false, "strongest_bragg_peak_of_the_cations": 0.266, "barriers_ev": {"electrons": 0.423, "holes": 0.108}, "r2scan_gap_at_one_k_point_ev": 1.653, "largest_force_left_ev_angstrom": 0.847, "structure_from_learned_potential": {"lattice_angstrom": [[9.567, 5.524, 0.0], [-9.567, 5.524, 0.0], [0.0, 0.0, 46.521]], "sites_fractional": [["Ga", 0.0059, 0.5039, 0.6028], ["Ga", 0.1673, 0.8344, 0.6026], ["Ga", 0.9988, 0.9989, 0.602], ["Ga", 0.165, 0.3312, 0.6039], ["Ga", 0.3346, 0.6724, 0.601], ["Ga", 0.334, 0.1651, 0.6014], ["Ga", 0.4955, 0.4937, 0.6046], ["Ga", 0.6646, 0.8341, 0.5995], ["Ga", 0.4978, 0.0014, 0.6011], ["Ga", 0.6668, 0.3325, 0.6041], ["Ga", 0.8295, 0.6637, 0.603], ["Ga", 0.8318, 0.1663, 0.6055], ["N", 0.1684, 0.6706, 0.5877], ["N", 0.3307, 0.9986, 0.588], ["N", 0.1649, 0.1653, 0.589], ["N", 0.3317, 0.5007, 0.5905], ["N", 0.5011, 0.8374, 0.5873], ["N", 0.5011, 0.3319, 0.5887], ["N", 0.661, 0.6624, 0.589], ["N", 0.8338, 0.0036, 0.5891], ["N", 0.6694, 0.1682, 0.5895], ["N", 0.8354, 0.4997, 0.59], ["N", 0.9978, 0.8305, 0.5896], ["N", 0.9986, 0.3314, 0.5907], ["Ga", 0.1668, 0.6675, 0.5466], ["Ga", 0.3328, 0.9996, 0.5466], ["Ga", 0.1665, 0.1666, 0.5472], ["Ga", 0.3335, 0.4998, 0.5478], ["Ga", 0.5, 0.8342, 0.5461], ["Ga", 0.5007, 0.3334, 0.5472], ["Ga", 0.6656, 0.6652, 0.5472], ["Ga", 0.8338, 0.0017, 0.5471], ["Ga", 0.6678, 0.1675, 0.5476], ["Ga", 0.8335, 0.4997, 0.5477], ["Ga", 0.9999, 0.8327, 0.5474], ["Ga", 0.9995, 0.3325, 0.548], ["N", 0.0, 0.5, 0.5335], ["N", 0.1667, 0.8333, 0.5335], ["N", 0.0, 0.0, 0.5335], ["N", 0.1667, 0.3333, 0.5335], ["N", 0.3333, 0.6667, 0.5335], ["N", 0.3333, 0.1667, 0.5335], ["N", 0.5, 0.5, 0.5335], ["N", 0.6667, 0.8333, 0.5335], ["N", 0.5, 0.0, 0.5335], ["N", 0.6667, 0.3333, 0.5335], ["N", 0.8333, 0.6667, 0.5335], ["N", 0.8333, 0.1667, 0.5335], ["Ga", 0.0, 0.5, 0.4915], ["Ga", 0.1667, 0.8333, 0.4915], ["Ga", 0.0, 0.0, 0.4915], ["Ga", 0.1667, 0.3333, 0.4915], ["Ga", 0.3333, 0.6667, 0.4915], ["Ga", 0.3333, 0.1667, 0.4915], ["Ga", 0.5, 0.5, 0.4915], ["Ga", 0.6667, 0.8333, 0.4915], ["Ga", 0.5, 0.0, 0.4915], ["Ga", 0.6667, 0.3333, 0.4915], ["Ga", 0.8333, 0.6667, 0.4915], ["Ga", 0.8333, 0.1667, 0.4915], ["N", 0.1667, 0.6667, 0.4777], ["N", 0.3333, 1.0, 0.4777], ["N", 0.1667, 0.1667, 0.4777], ["N", 0.3333, 0.5, 0.4777], ["N", 0.5, 0.8333, 0.4777], ["N", 0.5, 0.3333, 0.4777], ["N", 0.6667, 0.6667, 0.4777], ["N", 0.8333, 1.0, 0.4777], ["N", 0.6667, 0.1667, 0.4777], ["N", 0.8333, 0.5, 0.4777], ["N", 0.0, 0.8333, 0.4777], ["N", 1.0, 0.3333, 0.4777], ["Ga", 0.1667, 0.6667, 0.4356], ["Ga", 0.3333, 1.0, 0.4356], ["Ga", 0.1667, 0.1667, 0.4356], ["Ga", 0.3333, 0.5, 0.4356], ["Ga", 0.5, 0.8333, 0.4356], ["Ga", 0.5, 0.3333, 0.4356], ["Ga", 0.6667, 0.6667, 0.4356], ["Ga", 0.8333, 1.0, 0.4356], ["Ga", 0.6667, 0.1667, 0.4356], ["Ga", 0.8333, 0.5, 0.4356], ["Ga", 0.0, 0.8333, 0.4356], ["Ga", 1.0, 0.3333, 0.4356], ["N", 0.0, 0.5, 0.4219], ["N", 0.1667, 0.8333, 0.4219], ["N", 0.0, 0.0, 0.4219], ["N", 0.1667, 0.3333, 0.4219], ["N", 0.3333, 0.6667, 0.4219], ["N", 0.3333, 0.1667, 0.4219], ["N", 0.5, 0.5, 0.4219], ["N", 0.6667, 0.8333, 0.4219], ["N", 0.5, 0.0, 0.4219], ["N", 0.6667, 0.3333, 0.4219], ["N", 0.8333, 0.6667, 0.4219], ["N", 0.8333, 0.1667, 0.4219], ["Ga", 0.0, 0.5, 0.3798], ["Ga", 0.1667, 0.8333, 0.3798], ["Ga", 0.0, 0.0, 0.3798], ["Ga", 0.1667, 0.3333, 0.3798], ["Ga", 0.3333, 0.6667, 0.3798], ["Ga", 0.3333, 0.1667, 0.3798], ["Ga", 0.5, 0.5, 0.3798], ["Ga", 0.6667, 0.8333, 0.3798], ["Ga", 0.5, 0.0, 0.3798], ["Ga", 0.6667, 0.3333, 0.3798], ["Ga", 0.8333, 0.6667, 0.3798], ["Ga", 0.8333, 0.1667, 0.3798], ["N", 0.1667, 0.6667, 0.366], ["N", 0.3333, 1.0, 0.366], ["N", 0.1667, 0.1667, 0.366], ["N", 0.3333, 0.5, 0.366], ["N", 0.5, 0.8333, 0.366], ["N", 0.5, 0.3333, 0.366], ["N", 0.6667, 0.6667, 0.366], ["N", 0.8333, 1.0, 0.366], ["N", 0.6667, 0.1667, 0.366], ["N", 0.8333, 0.5, 0.366], ["N", 0.0, 0.8333, 0.366], ["N", 1.0, 0.3333, 0.366], ["H", 0.3333, 1.0, 0.3441], ["H", 0.1667, 0.1667, 0.3441], ["H", 0.3333, 0.5, 0.3441], ["H", 0.5, 0.8333, 0.3441], ["H", 0.6667, 0.6667, 0.3441], ["H", 0.6667, 0.1667, 0.3441], ["H", 0.8333, 0.5, 0.3441], ["H", 0.0, 0.8333, 0.3441], ["H", 1.0, 0.3333, 0.3441], ["Ga", 0.0034, 0.5059, 0.0002], ["Ga", 0.1757, 0.8384, 0.0004], ["Ga", 0.0091, 0.0047, 0.0006], ["Ga", 0.1722, 0.334, 0.9982], ["Ga", 0.3381, 0.6666, 0.0004], ["Ga", 0.3358, 0.1675, 0.9985], ["Ga", 0.5015, 0.501, 0.0002], ["Ga", 0.6716, 0.8384, 0.9973], ["Ga", 0.5005, 0.0006, 0.9986], ["Ga", 0.6693, 0.3389, 0.9999], ["Ga", 0.8383, 0.6744, 0.9988], ["Ga", 0.8365, 0.1661, 0.0061], ["N", 0.1722, 0.6693, 0.014], ["N", 0.3378, 0.0039, 0.0141], ["N", 0.1724, 0.1711, 0.014], ["N", 0.3347, 0.4984, 0.0145], ["N", 0.5049, 0.8368, 0.0128], ["N", 0.5014, 0.3339, 0.0141], ["N", 0.6695, 0.6696, 0.0124], ["N", 0.8405, 0.0029, 0.0148], ["N", 0.6695, 0.1691, 0.0126], ["N", 0.8354, 0.505, 0.0135], ["N", 0.0062, 0.8363, 0.014], ["N", 0.0039, 0.3369, 0.0123], ["Ga", 0.168, 0.6676, 0.0558], ["Ga", 0.3337, 0.0009, 0.0557], ["Ga", 0.168, 0.1676, 0.0555], ["Ga", 0.3336, 0.4994, 0.0558], ["Ga", 0.5011, 0.8338, 0.055], ["Ga", 0.4993, 0.3331, 0.0556], ["Ga", 0.6671, 0.6671, 0.055], ["Ga", 0.834, 0.9985, 0.0566], ["Ga", 0.6652, 0.1668, 0.056], ["Ga", 0.8333, 0.5011, 0.0555], ["Ga", 0.0009, 0.8334, 0.0557], ["Ga", 0.0026, 0.3354, 0.0559], ["N", 0.0, 0.5, 0.0696], ["N", 0.1667, 0.8333, 0.0696], ["N", 0.0, 0.0, 0.0696], ["N", 0.1667, 0.3333, 0.0696], ["N", 0.3333, 0.6667, 0.0696], ["N", 0.3333, 0.1667, 0.0696], ["N", 0.5, 0.5, 0.0696], ["N", 0.6667, 0.8333, 0.0696], ["N", 0.5, 0.0, 0.0696], ["N", 0.6667, 0.3333, 0.0696], ["N", 0.8333, 0.6667, 0.0696], ["N", 0.8333, 0.1667, 0.0696], ["Ga", 0.0, 0.5, 0.1117], ["Ga", 0.1667, 0.8333, 0.1117], ["Ga", 0.0, 0.0, 0.1117], ["Ga", 0.1667, 0.3333, 0.1117], ["Ga", 0.3333, 0.6667, 0.1117], ["Ga", 0.3333, 0.1667, 0.1117], ["Ga", 0.5, 0.5, 0.1117], ["Ga", 0.6667, 0.8333, 0.1117], ["Ga", 0.5, 0.0, 0.1117], ["Ga", 0.6667, 0.3333, 0.1117], ["Ga", 0.8333, 0.6667, 0.1117], ["Ga", 0.8333, 0.1667, 0.1117], ["N", 0.1667, 0.6667, 0.1254], ["N", 0.3333, 1.0, 0.1254], ["N", 0.1667, 0.1667, 0.1254], ["N", 0.3333, 0.5, 0.1254], ["N", 0.5, 0.8333, 0.1254], ["N", 0.5, 0.3333, 0.1254], ["N", 0.6667, 0.6667, 0.1254], ["N", 0.8333, 1.0, 0.1254], ["N", 0.6667, 0.1667, 0.1254], ["N", 0.8333, 0.5, 0.1254], ["N", 0.0, 0.8333, 0.1254], ["N", 1.0, 0.3333, 0.1254], ["Ga", 0.1667, 0.6667, 0.1675], ["Ga", 0.3333, 1.0, 0.1675], ["Ga", 0.1667, 0.1667, 0.1675], ["Ga", 0.3333, 0.5, 0.1675], ["Ga", 0.5, 0.8333, 0.1675], ["Ga", 0.5, 0.3333, 0.1675], ["Ga", 0.6667, 0.6667, 0.1675], ["Ga", 0.8333, 1.0, 0.1675], ["Ga", 0.6667, 0.1667, 0.1675], ["Ga", 0.8333, 0.5, 0.1675], ["Ga", 0.0, 0.8333, 0.1675], ["Ga", 1.0, 0.3333, 0.1675], ["N", 0.0, 0.5, 0.1812], ["N", 0.1667, 0.8333, 0.1812], ["N", 0.0, 0.0, 0.1812], ["N", 0.1667, 0.3333, 0.1812], ["N", 0.3333, 0.6667, 0.1812], ["N", 0.3333, 0.1667, 0.1812], ["N", 0.5, 0.5, 0.1812], ["N", 0.6667, 0.8333, 0.1812], ["N", 0.5, 0.0, 0.1812], ["N", 0.6667, 0.3333, 0.1812], ["N", 0.8333, 0.6667, 0.1812], ["N", 0.8333, 0.1667, 0.1812], ["Ga", 0.0, 0.5, 0.2233], ["Ga", 0.1667, 0.8333, 0.2233], ["Ga", 0.0, 0.0, 0.2233], ["Ga", 0.1667, 0.3333, 0.2233], ["Ga", 0.3333, 0.6667, 0.2233], ["Ga", 0.3333, 0.1667, 0.2233], ["Ga", 0.5, 0.5, 0.2233], ["Ga", 0.6667, 0.8333, 0.2233], ["Ga", 0.5, 0.0, 0.2233], ["Ga", 0.6667, 0.3333, 0.2233], ["Ga", 0.8333, 0.6667, 0.2233], ["Ga", 0.8333, 0.1667, 0.2233], ["N", 0.1667, 0.6667, 0.2371], ["N", 0.3333, 1.0, 0.2371], ["N", 0.1667, 0.1667, 0.2371], ["N", 0.3333, 0.5, 0.2371], ["N", 0.5, 0.8333, 0.2371], ["N", 0.5, 0.3333, 0.2371], ["N", 0.6667, 0.6667, 0.2371], ["N", 0.8333, 1.0, 0.2371], ["N", 0.6667, 0.1667, 0.2371], ["N", 0.8333, 0.5, 0.2371], ["N", 0.0, 0.8333, 0.2371], ["N", 1.0, 0.3333, 0.2371], ["H", 0.3333, 1.0, 0.259], ["H", 0.1667, 0.1667, 0.259], ["H", 0.3333, 0.5, 0.259], ["H", 0.5, 0.8333, 0.259], ["H", 0.6667, 0.6667, 0.259], ["H", 0.6667, 0.1667, 0.259], ["H", 0.8333, 0.5, 0.259], ["H", 0.0, 0.8333, 0.259], ["H", 1.0, 0.3333, 0.259], ["O", 0.3629, 0.8586, 0.9086], ["O", 0.5721, 0.1119, 0.81], ["O", 0.0266, 0.6173, 0.6902], ["Ti", 0.88, 0.6722, 0.769], ["Ta", 0.1557, 0.9515, 0.7735], ["Ti", 0.8627, 0.8907, 0.9397], ["O", 0.9701, 0.0449, 0.8447], ["N", 0.1745, 0.0861, 0.8076], ["Ti", 0.1754, 0.6808, 0.6644], ["O", 0.5815, 0.9617, 0.6844], ["N", 0.4879, 0.6411, 0.908], ["O", 0.0369, 0.5565, 0.8495], ["Ta", 0.7736, 0.3342, 0.7352], ["Ta", 0.1611, 0.4746, 0.8385], ["N", 0.5425, 0.6471, 0.7999], ["O", 0.791, 0.1044, 0.8755], ["N", 0.4746, 0.4414, 0.6448], ["Ti", 0.9193, 0.0754, 0.8084], ["O", 0.5357, 0.6784, 0.7364], ["N", 0.3365, 0.1661, 0.9575], ["O", 0.1501, 0.5741, 0.7404], ["O", 0.4834, 0.4788, 0.9598], ["O", 0.3143, 0.1472, 0.6408], ["N", 0.7826, 0.2585, 0.6985], ["Ta", 0.5233, 0.2772, 0.8732], ["O", 0.7941, 0.6055, 0.8628], ["O", 0.3258, 0.3255, 0.9174], ["Ta", 0.4977, 0.3296, 0.9391], ["Ta", 0.6301, 0.1651, 0.667], ["Ta", 0.1774, 0.0534, 0.8513], ["O", 0.0911, 0.8563, 0.8553], ["O", 0.8195, 0.169, 0.647], ["O", 0.9015, 0.3112, 0.7548], ["O", 0.9972, 0.5359, 0.9616], ["N", 0.7282, 0.8799, 0.9598], ["O", 0.5252, 0.4164, 0.8449], ["Ti", 0.0221, 0.6882, 0.9448], ["Ti", 0.6442, 0.4787, 0.6616], ["Ta", 0.3596, 0.6914, 0.895], ["N", 0.1818, 0.0691, 0.6898], ["O", 0.0616, 0.3281, 0.864], ["O", 0.5009, 0.847, 0.7951], ["Ti", 0.3559, 0.9901, 0.9331], ["O", 0.0825, 0.3811, 0.6959], ["Ta", 0.5619, 0.4896, 0.8078], ["N", 0.6707, 0.3341, 0.6455], ["O", 0.5463, 0.9175, 0.8504], ["O", 0.6114, 0.7057, 0.6827], ["O", 0.1924, 0.9962, 0.9159], ["O", 0.3326, 0.3874, 0.698], ["N", 0.256, 0.847, 0.6974], ["O", 0.6479, 0.3502, 0.961], ["O", 0.9697, 0.0828, 0.9165], ["Ti", 0.3039, 0.2938, 0.6622], ["O", 0.9556, 0.9613, 0.6409], ["O", 0.9416, 0.0913, 0.7013], ["O", 0.8586, 0.8188, 0.7002], ["Ti", 0.3249, 0.4928, 0.9389], ["O", 0.6605, 0.8407, 0.6397], ["N", 0.7893, 0.6543, 0.6437], ["O", 0.0366, 0.2295, 0.7847], ["O", 0.5886, 0.4423, 0.9018], ["O", 0.3409, 0.6261, 0.9625], ["Ti", 0.0476, 0.0032, 0.7171], ["O", 0.4955, 0.0325, 0.6399], ["Ta", 0.5254, 0.0245, 0.7761], ["Ti", 0.0844, 0.423, 0.7679], ["Ti", 0.9691, 0.1452, 0.8787], ["Ta", 0.2943, 0.0025, 0.673], ["O", 0.8099, 0.1386, 0.8188], ["O", 0.0744, 0.543, 0.6397], ["O", 0.2148, 0.5377, 0.9117], ["O", 0.0991, 0.5051, 0.8007], ["O", 0.477, 0.0054, 0.9598], ["Ti", 0.678, 0.665, 0.7169], ["Ti", 0.5074, 0.7511, 0.8338], ["O", 0.1802, 0.3268, 0.9583], ["O", 0.3666, 0.7392, 0.6388], ["O", 0.4821, 0.1774, 0.9107], ["O", 0.0386, 0.0174, 0.9614], ["Ta", 0.4972, 0.7854, 0.6701], ["O", 0.8824, 0.7197, 0.9589], ["N", 0.0481, 0.8304, 0.7398], ["O", 0.0136, 0.7888, 0.7946], ["O", 0.6222, 0.7155, 0.8545], ["O", 0.3301, 0.9586, 0.77], ["O", 0.013, 0.6624, 0.9057], ["O", 0.2379, 0.4085, 0.7538], ["O", 0.4759, 0.1478, 0.688], ["Ta", 0.171, 0.143, 0.9296], ["O", 0.6082, 0.2041, 0.7528], ["O", 0.188, 0.8329, 0.9596], ["N", 0.1576, 0.1061, 0.7514], ["O", 0.7626, 0.7285, 0.7538], ["O", 0.8023, 0.9189, 0.7885], ["Ta", 0.2538, 0.4881, 0.7136], ["O", 0.6285, 0.9624, 0.7522], ["Ti", 0.6472, 0.6394, 0.8886], ["Ta", 0.2275, 0.2516, 0.784], ["Ta", 0.6225, 0.7985, 0.7705], ["O", 0.169, 0.3039, 0.6435], ["O", 0.1842, 0.8414, 0.6431], ["Ta", 0.8082, 0.8188, 0.6605], ["O", 0.1572, 0.1563, 0.8815], ["O", 0.245, 0.3846, 0.8168], ["O", 0.6699, 0.2585, 0.8606], ["O", 0.4326, 0.3475, 0.7832], ["O", 0.6561, 0.5023, 0.7026], ["O", 0.8657, 0.5338, 0.7432], ["O", 0.7403, 0.5405, 0.794], ["Ta", 0.9779, 0.6681, 0.8672], ["Ti", 0.9248, 0.2224, 0.683], ["N", 0.3683, 0.1279, 0.8545], ["Ti", 0.676, 0.1018, 0.8469], ["Ti", 0.1158, 0.7156, 0.7214], ["N", 0.3261, 0.6516, 0.6901], ["O", 0.7908, 0.7751, 0.906], ["N", 0.3299, 0.6367, 0.8524]]}, "structure_after_r2scan": {"lattice_angstrom": [[9.567, 5.524, 0.0], [-9.567, 5.524, 0.0], [0.0, 0.0, 46.521]], "sites_fractional": [["Ga", 0.0024, 0.5007, 0.6032], ["Ga", 0.167, 0.8316, 0.6033], ["Ga", 0.9962, 0.9969, 0.603], ["Ga", 0.1639, 0.3298, 0.6042], ["Ga", 0.3325, 0.6685, 0.6005], ["Ga", 0.3331, 0.1635, 0.6022], ["Ga", 0.4962, 0.494, 0.6036], ["Ga", 0.6619, 0.8326, 0.6], ["Ga", 0.4995, 0.9977, 0.6027], ["Ga", 0.6663, 0.3297, 0.604], ["Ga", 0.8289, 0.664, 0.6033], ["Ga", 0.833, 0.1654, 0.6062], ["N", 0.1656, 0.6675, 0.588], ["N", 0.333, 0.9976, 0.5894], ["N", 0.164, 0.1629, 0.5897], ["N", 0.3303, 0.4976, 0.5901], ["N", 0.4987, 0.8342, 0.5874], ["N", 0.5, 0.3294, 0.5887], ["N", 0.6616, 0.6633, 0.5888], ["N", 0.8322, 0.0015, 0.5894], ["N", 0.6681, 0.1646, 0.5901], ["N", 0.8336, 0.4991, 0.5901], ["N", 0.9985, 0.8305, 0.5901], ["N", 0.998, 0.3302, 0.5907], ["Ga", 0.1662, 0.6671, 0.5468], ["Ga", 0.3333, 0.9996, 0.5473], ["Ga", 0.1662, 0.1662, 0.5476], ["Ga", 0.3331, 0.4993, 0.5476], ["Ga", 0.4999, 0.8341, 0.5462], ["Ga", 0.5005, 0.3328, 0.5472], ["Ga", 0.6658, 0.6655, 0.5471], ["Ga", 0.8337, 0.0015, 0.5474], ["Ga", 0.6677, 0.1668, 0.5479], ["Ga", 0.8334, 0.4998, 0.5478], ["Ga", 0.9999, 0.8328, 0.5477], ["Ga", 0.9994, 0.3324, 0.5481], ["N", 0.0, 0.5, 0.5335], ["N", 0.1667, 0.8333, 0.5335], ["N", 0.0, 0.0, 0.5335], ["N", 0.1667, 0.3333, 0.5335], ["N", 0.3333, 0.6667, 0.5335], ["N", 0.3333, 0.1667, 0.5335], ["N", 0.5, 0.5, 0.5335], ["N", 0.6667, 0.8333, 0.5335], ["N", 0.5, 0.0, 0.5335], ["N", 0.6667, 0.3333, 0.5335], ["N", 0.8333, 0.6667, 0.5335], ["N", 0.8333, 0.1667, 0.5335], ["Ga", 0.0, 0.5, 0.4915], ["Ga", 0.1667, 0.8333, 0.4915], ["Ga", 0.0, 0.0, 0.4915], ["Ga", 0.1667, 0.3333, 0.4915], ["Ga", 0.3333, 0.6667, 0.4915], ["Ga", 0.3333, 0.1667, 0.4915], ["Ga", 0.5, 0.5, 0.4915], ["Ga", 0.6667, 0.8333, 0.4915], ["Ga", 0.5, 0.0, 0.4915], ["Ga", 0.6667, 0.3333, 0.4915], ["Ga", 0.8333, 0.6667, 0.4915], ["Ga", 0.8333, 0.1667, 0.4915], ["N", 0.1667, 0.6667, 0.4777], ["N", 0.3333, 1.0, 0.4777], ["N", 0.1667, 0.1667, 0.4777], ["N", 0.3333, 0.5, 0.4777], ["N", 0.5, 0.8333, 0.4777], ["N", 0.5, 0.3333, 0.4777], ["N", 0.6667, 0.6667, 0.4777], ["N", 0.8333, 1.0, 0.4777], ["N", 0.6667, 0.1667, 0.4777], ["N", 0.8333, 0.5, 0.4777], ["N", 0.0, 0.8333, 0.4777], ["N", 1.0, 0.3333, 0.4777], ["Ga", 0.1667, 0.6667, 0.4356], ["Ga", 0.3333, 1.0, 0.4356], ["Ga", 0.1667, 0.1667, 0.4356], ["Ga", 0.3333, 0.5, 0.4356], ["Ga", 0.5, 0.8333, 0.4356], ["Ga", 0.5, 0.3333, 0.4356], ["Ga", 0.6667, 0.6667, 0.4356], ["Ga", 0.8333, 1.0, 0.4356], ["Ga", 0.6667, 0.1667, 0.4356], ["Ga", 0.8333, 0.5, 0.4356], ["Ga", 0.0, 0.8333, 0.4356], ["Ga", 1.0, 0.3333, 0.4356], ["N", 0.0, 0.5, 0.4219], ["N", 0.1667, 0.8333, 0.4219], ["N", 0.0, 0.0, 0.4219], ["N", 0.1667, 0.3333, 0.4219], ["N", 0.3333, 0.6667, 0.4219], ["N", 0.3333, 0.1667, 0.4219], ["N", 0.5, 0.5, 0.4219], ["N", 0.6667, 0.8333, 0.4219], ["N", 0.5, 0.0, 0.4219], ["N", 0.6667, 0.3333, 0.4219], ["N", 0.8333, 0.6667, 0.4219], ["N", 0.8333, 0.1667, 0.4219], ["Ga", 0.0, 0.5, 0.3798], ["Ga", 0.1667, 0.8333, 0.3798], ["Ga", 0.0, 0.0, 0.3798], ["Ga", 0.1667, 0.3333, 0.3798], ["Ga", 0.3333, 0.6667, 0.3798], ["Ga", 0.3333, 0.1667, 0.3798], ["Ga", 0.5, 0.5, 0.3798], ["Ga", 0.6667, 0.8333, 0.3798], ["Ga", 0.5, 0.0, 0.3798], ["Ga", 0.6667, 0.3333, 0.3798], ["Ga", 0.8333, 0.6667, 0.3798], ["Ga", 0.8333, 0.1667, 0.3798], ["N", 0.1667, 0.6667, 0.366], ["N", 0.3333, 1.0, 0.366], ["N", 0.1667, 0.1667, 0.366], ["N", 0.3333, 0.5, 0.366], ["N", 0.5, 0.8333, 0.366], ["N", 0.5, 0.3333, 0.366], ["N", 0.6667, 0.6667, 0.366], ["N", 0.8333, 1.0, 0.366], ["N", 0.6667, 0.1667, 0.366], ["N", 0.8333, 0.5, 0.366], ["N", 0.0, 0.8333, 0.366], ["N", 1.0, 0.3333, 0.366], ["H", 0.3333, 1.0, 0.3441], ["H", 0.1667, 0.1667, 0.3441], ["H", 0.3333, 0.5, 0.3441], ["H", 0.5, 0.8333, 0.3441], ["H", 0.6667, 0.6667, 0.3441], ["H", 0.6667, 0.1667, 0.3441], ["H", 0.8333, 0.5, 0.3441], ["H", 0.0, 0.8333, 0.3441], ["H", 1.0, 0.3333, 0.3441], ["Ga", 0.0012, 0.5055, 0.0006], ["Ga", 0.1726, 0.8373, 0.0008], ["Ga", 0.0061, 0.004, 0.0009], ["Ga", 0.1695, 0.3334, 0.9979], ["Ga", 0.3345, 0.6645, 0.0003], ["Ga", 0.3319, 0.1666, 0.9986], ["Ga", 0.4978, 0.4996, 0.9998], ["Ga", 0.6685, 0.8364, 0.9974], ["Ga", 0.4972, 1.0, 0.999], ["Ga", 0.6656, 0.338, 0.9999], ["Ga", 0.8362, 0.6732, 0.999], ["Ga", 0.8343, 0.1664, 0.006], ["N", 0.17, 0.6687, 0.0142], ["N", 0.3348, 0.0032, 0.0144], ["N", 0.1691, 0.1706, 0.0142], ["N", 0.3324, 0.4974, 0.0145], ["N", 0.5018, 0.8353, 0.0127], ["N", 0.4984, 0.3333, 0.0142], ["N", 0.6669, 0.6676, 0.0125], ["N", 0.8371, 0.002, 0.0146], ["N", 0.6671, 0.1689, 0.0127], ["N", 0.8327, 0.5037, 0.0135], ["N", 0.0037, 0.8357, 0.0142], ["N", 0.002, 0.3367, 0.0125], ["Ga", 0.1679, 0.6676, 0.0558], ["Ga", 0.3332, 0.0009, 0.0557], ["Ga", 0.1678, 0.1678, 0.0555], ["Ga", 0.3334, 0.4993, 0.0557], ["Ga", 0.5004, 0.8335, 0.0549], ["Ga", 0.4988, 0.3332, 0.0555], ["Ga", 0.6666, 0.6664, 0.0549], ["Ga", 0.8337, 0.9984, 0.0564], ["Ga", 0.6648, 0.1669, 0.0559], ["Ga", 0.8328, 0.501, 0.0554], ["Ga", 0.0006, 0.8333, 0.0557], ["Ga", 0.0026, 0.3354, 0.0558], ["N", 0.0, 0.5, 0.0696], ["N", 0.1667, 0.8333, 0.0696], ["N", 0.0, 0.0, 0.0696], ["N", 0.1667, 0.3333, 0.0696], ["N", 0.3333, 0.6667, 0.0696], ["N", 0.3333, 0.1667, 0.0696], ["N", 0.5, 0.5, 0.0696], ["N", 0.6667, 0.8333, 0.0696], ["N", 0.5, 0.0, 0.0696], ["N", 0.6667, 0.3333, 0.0696], ["N", 0.8333, 0.6667, 0.0696], ["N", 0.8333, 0.1667, 0.0696], ["Ga", 0.0, 0.5, 0.1117], ["Ga", 0.1667, 0.8333, 0.1117], ["Ga", 0.0, 0.0, 0.1117], ["Ga", 0.1667, 0.3333, 0.1117], ["Ga", 0.3333, 0.6667, 0.1117], ["Ga", 0.3333, 0.1667, 0.1117], ["Ga", 0.5, 0.5, 0.1117], ["Ga", 0.6667, 0.8333, 0.1117], ["Ga", 0.5, 0.0, 0.1117], ["Ga", 0.6667, 0.3333, 0.1117], ["Ga", 0.8333, 0.6667, 0.1117], ["Ga", 0.8333, 0.1667, 0.1117], ["N", 0.1667, 0.6667, 0.1254], ["N", 0.3333, 1.0, 0.1254], ["N", 0.1667, 0.1667, 0.1254], ["N", 0.3333, 0.5, 0.1254], ["N", 0.5, 0.8333, 0.1254], ["N", 0.5, 0.3333, 0.1254], ["N", 0.6667, 0.6667, 0.1254], ["N", 0.8333, 1.0, 0.1254], ["N", 0.6667, 0.1667, 0.1254], ["N", 0.8333, 0.5, 0.1254], ["N", 0.0, 0.8333, 0.1254], ["N", 1.0, 0.3333, 0.1254], ["Ga", 0.1667, 0.6667, 0.1675], ["Ga", 0.3333, 1.0, 0.1675], ["Ga", 0.1667, 0.1667, 0.1675], ["Ga", 0.3333, 0.5, 0.1675], ["Ga", 0.5, 0.8333, 0.1675], ["Ga", 0.5, 0.3333, 0.1675], ["Ga", 0.6667, 0.6667, 0.1675], ["Ga", 0.8333, 1.0, 0.1675], ["Ga", 0.6667, 0.1667, 0.1675], ["Ga", 0.8333, 0.5, 0.1675], ["Ga", 0.0, 0.8333, 0.1675], ["Ga", 1.0, 0.3333, 0.1675], ["N", 0.0, 0.5, 0.1812], ["N", 0.1667, 0.8333, 0.1812], ["N", 0.0, 0.0, 0.1812], ["N", 0.1667, 0.3333, 0.1812], ["N", 0.3333, 0.6667, 0.1812], ["N", 0.3333, 0.1667, 0.1812], ["N", 0.5, 0.5, 0.1812], ["N", 0.6667, 0.8333, 0.1812], ["N", 0.5, 0.0, 0.1812], ["N", 0.6667, 0.3333, 0.1812], ["N", 0.8333, 0.6667, 0.1812], ["N", 0.8333, 0.1667, 0.1812], ["Ga", 0.0, 0.5, 0.2233], ["Ga", 0.1667, 0.8333, 0.2233], ["Ga", 0.0, 0.0, 0.2233], ["Ga", 0.1667, 0.3333, 0.2233], ["Ga", 0.3333, 0.6667, 0.2233], ["Ga", 0.3333, 0.1667, 0.2233], ["Ga", 0.5, 0.5, 0.2233], ["Ga", 0.6667, 0.8333, 0.2233], ["Ga", 0.5, 0.0, 0.2233], ["Ga", 0.6667, 0.3333, 0.2233], ["Ga", 0.8333, 0.6667, 0.2233], ["Ga", 0.8333, 0.1667, 0.2233], ["N", 0.1667, 0.6667, 0.2371], ["N", 0.3333, 1.0, 0.2371], ["N", 0.1667, 0.1667, 0.2371], ["N", 0.3333, 0.5, 0.2371], ["N", 0.5, 0.8333, 0.2371], ["N", 0.5, 0.3333, 0.2371], ["N", 0.6667, 0.6667, 0.2371], ["N", 0.8333, 1.0, 0.2371], ["N", 0.6667, 0.1667, 0.2371], ["N", 0.8333, 0.5, 0.2371], ["N", 0.0, 0.8333, 0.2371], ["N", 1.0, 0.3333, 0.2371], ["H", 0.3333, 1.0, 0.259], ["H", 0.1667, 0.1667, 0.259], ["H", 0.3333, 0.5, 0.259], ["H", 0.5, 0.8333, 0.259], ["H", 0.6667, 0.6667, 0.259], ["H", 0.6667, 0.1667, 0.259], ["H", 0.8333, 0.5, 0.259], ["H", 0.0, 0.8333, 0.259], ["H", 1.0, 0.3333, 0.259], ["O", 0.3579, 0.854, 0.9105], ["O", 0.5097, 0.0588, 0.8144], ["O", 0.0586, 0.6253, 0.6946], ["Ti", 0.8589, 0.647, 0.7653], ["Ta", 0.1361, 0.9193, 0.7745], ["Ti", 0.8535, 0.881, 0.9396], ["O", 0.9522, 0.0236, 0.8429], ["N", 0.1737, 0.0531, 0.8081], ["Ti", 0.1783, 0.6674, 0.6636], ["O", 0.6092, 0.9805, 0.6893], ["N", 0.493, 0.6459, 0.9081], ["O", 0.0322, 0.5375, 0.8501], ["Ta", 0.7671, 0.2997, 0.7377], ["Ta", 0.1441, 0.4452, 0.8401], ["N", 0.5038, 0.6049, 0.7995], ["O", 0.7579, 0.0541, 0.8743], ["N", 0.4813, 0.4488, 0.6437], ["Ti", 0.8798, 0.0436, 0.8086], ["O", 0.4919, 0.6154, 0.7361], ["N", 0.326, 0.1655, 0.958], ["O", 0.1826, 0.5821, 0.7423], ["O", 0.4738, 0.4757, 0.9598], ["O", 0.3193, 0.1479, 0.6424], ["N", 0.7933, 0.2548, 0.699], ["Ta", 0.5126, 0.2608, 0.8739], ["O", 0.7851, 0.5812, 0.8647], ["O", 0.3112, 0.3179, 0.917], ["Ta", 0.488, 0.3273, 0.9393], ["Ta", 0.6439, 0.1578, 0.6688], ["Ta", 0.1605, 0.032, 0.8517], ["O", 0.0785, 0.8366, 0.8557], ["O", 0.8285, 0.1699, 0.6475], ["O", 0.9117, 0.2999, 0.7553], ["O", 0.995, 0.5351, 0.962], ["N", 0.7173, 0.8655, 0.9595], ["O", 0.5209, 0.3929, 0.8436], ["Ti", 0.0203, 0.6861, 0.9448], ["Ti", 0.6503, 0.4736, 0.6596], ["Ta", 0.3736, 0.7016, 0.8928], ["N", 0.1716, 0.0227, 0.6928], ["O", 0.03, 0.2997, 0.8656], ["O", 0.5042, 0.8282, 0.8001], ["Ti", 0.3491, 0.9843, 0.9336], ["O", 0.0977, 0.3784, 0.6998], ["Ta", 0.5415, 0.4559, 0.8061], ["N", 0.6716, 0.3242, 0.6452], ["O", 0.4974, 0.8618, 0.8584], ["O", 0.6083, 0.7393, 0.6853], ["O", 0.1826, 0.989, 0.9171], ["O", 0.338, 0.3697, 0.6978], ["N", 0.312, 0.8472, 0.6929], ["O", 0.6384, 0.348, 0.9612], ["O", 0.9538, 0.0738, 0.9172], ["Ti", 0.3163, 0.3072, 0.6605], ["O", 0.9455, 0.9602, 0.6418], ["O", 0.9529, 0.0905, 0.7009], ["O", 0.8473, 0.8077, 0.7], ["Ti", 0.3098, 0.4899, 0.9377], ["O", 0.6467, 0.8377, 0.64], ["N", 0.7855, 0.6558, 0.6438], ["O", 0.0124, 0.1933, 0.7883], ["O", 0.5742, 0.4314, 0.9016], ["O", 0.3255, 0.6181, 0.9626], ["Ti", 0.031, 0.9714, 0.7176], ["O", 0.5059, 0.9965, 0.6431], ["Ta", 0.4981, 0.9862, 0.7795], ["Ti", 0.0949, 0.4227, 0.7666], ["Ti", 0.9454, 0.1179, 0.8783], ["Ta", 0.301, 0.9962, 0.6723], ["O", 0.7527, 0.0875, 0.8181], ["O", 0.0554, 0.53, 0.641], ["O", 0.2218, 0.5463, 0.9101], ["O", 0.1076, 0.4885, 0.8013], ["O", 0.4722, 0.0057, 0.9606], ["Ti", 0.6527, 0.653, 0.7145], ["Ti", 0.4886, 0.711, 0.834], ["O", 0.1705, 0.3245, 0.9582], ["O", 0.3504, 0.7199, 0.6386], ["O", 0.4729, 0.1709, 0.9123], ["O", 0.0273, 0.0133, 0.9617], ["Ta", 0.4876, 0.8145, 0.6704], ["O", 0.8805, 0.7169, 0.9594], ["N", 0.046, 0.7945, 0.7389], ["O", 0.9781, 0.7622, 0.793], ["O", 0.6216, 0.6982, 0.8531], ["O", 0.3085, 0.915, 0.7679], ["O", 0.0105, 0.6534, 0.9061], ["O", 0.225, 0.3761, 0.7556], ["O", 0.4838, 0.1463, 0.6869], ["Ta", 0.1596, 0.1363, 0.9295], ["O", 0.6093, 0.1591, 0.7572], ["O", 0.1834, 0.8312, 0.9604], ["N", 0.1251, 0.064, 0.7533], ["O", 0.7401, 0.7067, 0.7509], ["O", 0.7732, 0.8843, 0.7873], ["Ta", 0.2832, 0.4908, 0.7153], ["O", 0.5622, 0.8879, 0.751], ["Ti", 0.6427, 0.6301, 0.8887], ["Ta", 0.2044, 0.2195, 0.787], ["Ta", 0.5952, 0.7586, 0.771], ["O", 0.1687, 0.3064, 0.6439], ["O", 0.1834, 0.835, 0.6436], ["Ta", 0.7952, 0.8172, 0.6607], ["O", 0.1314, 0.1333, 0.8813], ["O", 0.2233, 0.3382, 0.8198], ["O", 0.646, 0.2171, 0.8627], ["O", 0.4099, 0.3098, 0.7831], ["O", 0.6457, 0.5022, 0.6988], ["O", 0.8257, 0.4892, 0.7433], ["O", 0.7201, 0.5194, 0.7917], ["Ta", 0.9694, 0.6472, 0.8676], ["Ti", 0.9468, 0.228, 0.6834], ["N", 0.3494, 0.1101, 0.8586], ["Ti", 0.6293, 0.05, 0.8496], ["Ti", 0.1702, 0.7354, 0.7217], ["N", 0.3349, 0.6366, 0.6891], ["O", 0.7899, 0.7664, 0.9056], ["N", 0.3181, 0.5936, 0.8532]]}, "definitions": "The barrier for holes is the channel's valence edge less the insulator's, and that for electrons is the insulator's conduction edge less the channel's. By our own rule, the glass's valence edge passes over one filled level for every 20 anions, which in oxides usually puts it 0.2 to 0.7 eV under the highest, and with nitrogen can put it further. Its conduction edge passes over up to as many empty levels that are spread over fewer than ten atoms.", "run_times": ["r²SCAN and HSE06 on the channel's crystal (4 atoms): 11 s on 16 vCPUs (Intel Xeon).", "melt, quench and vibrations of the glass with PET-MAD, 6 runs (103 atoms): 1,838 to 2,485 s each on 4 vCPUs (AMD EPYC).", "r²SCAN relaxation of the glass in the DFT code, 6 runs (103 atoms): 249 to 842 s each on 16 vCPUs (AMD EPYC, Intel Xeon).", "levels of the glass in the DFT code, once with HSE06 and twice with dielectric-dependent PBE0, 6 runs (103 atoms): 284 to 391 s each on 16 vCPUs (AMD EPYC, Intel Xeon).", "melt and quench of the insulator on the channel with PET-MAD, 10 runs (286 atoms): 745 to 3,928 s each on 16 vCPUs (AMD EPYC, Intel Xeon).", "r²SCAN relaxation of the stack in the DFT code, 10 runs (376 atoms): 342 to 1,274 s each on 16 vCPUs (AMD EPYC, Intel Xeon)."]}